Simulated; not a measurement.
{"material": "amorphous Si₅₇B₄₃ oxide", "family": "silicate glasses and oxynitrides", "design": {"base": "Si", "second": "B", "second_percent": 43, "third": null, "third_percent": 0, "fourth": null, "fourth_percent": 0, "nitrogen": 0}, "nominal_atomic_percent": {"B": 15.44, "O": 64.09, "Si": 20.47}, "method": "The learned potential PET-MAD-S 1.6 cooled 6 melts of about 103 atoms (starting temperature 4400 to 4500 K) at 120 K/ps, with its pressure corrected to DFT's, to 45% of their starting temperature, and then to 300 K in a few ps. r²SCAN+rVV10 then relaxed each glass's atoms and volume at 0 K. Springs kept the hot anions from pairing. So fast a quench leaves more disorder than a real glass has, and the composition may really crystallise or unmix. VASP then calculated the cells in r²SCAN+rVV10 at one k-point, without spin. A cell counts as relaxed if no force is over 0.15 eV/Å. A learned potential proposes how the ions follow a strain or a field, and directions in which it slides are pinned. That can leave one cell's modulus a fifth too high. The moduli are Voigt's averages, an upper bound. Neighbours are counted within 1.32 times the cation's usual distance to its three nearest anions, and their means are over the cations. The mean bond length averages each kind of bond's median. The formation energy is from the elements' crystals and molecules, whose runs had their own cutoff and k-meshes, with no correction. The electrons' responses are plain r²SCAN's. The spectrum is of independent electrons on a finer mesh, with the empty bands raised by HSE06's shift. Tauc's line is fitted where α is 30,000 to 200,000 per cm, and no gap is given where it ends well below the cells' lowest transitions. The index is at 633 nm, from ε∞ in a finite field, with that spectrum's dispersion.", "check_against_measurements": {"summary": "Against measurements on dense films and bulk glasses of oxides and oxynitrides, this method's mean error, and its root-mean-square error in a change, were: density 1% low and 5% (45 cases); Young's modulus 18% low and 21% (29 cases); index 1% high and 3% (34 cases); dielectric constant κ 3% low and 37% (76 cases); Tauc gap 13% low and 23% (31 cases, and 1 with no value). Over amorphous materials of all sorts, they were 1% high and 2% for 50 bond lengths, and 1% high and 13% for 53 coordination numbers. No formation energy or thermal conductivity was compared.", "properties": {"density": {"bar": "met", "least_change_taken_as_resolved": "12%"}, "Young's modulus": {"bar": "missed, with an error in a change of 21% (23% among films), against a bar of 11% and 64% for predicting no change", "least_change_taken_as_resolved": "26%"}, "refractive index": {"bar": "missed, with an error in a change of 4.1% among films, against a bar of 3.5% and 19% for predicting no change", "least_change_taken_as_resolved": "7%"}, "dielectric constant κ": {"bar": "missed, with an error in a change of 37% (45% among films), against a bar of 15% and 90% for predicting no change", "least_change_taken_as_resolved": "57%"}, "Tauc gap": {"bar": "missed, with an error in a change of 23%, against a bar of 9% and 39% for predicting no change", "least_change_taken_as_resolved": "26%"}, "mean bond length": {"bar": "missed, with an error in a change of 2.7% among films, against a bar of 2% and 22% for predicting no change", "least_change_taken_as_resolved": "4%"}, "mean coordination number": {"bar": "missed, with an error in a change of 13% (15% among films), against a bar of 10% and 69% for predicting no change", "least_change_taken_as_resolved": "17%"}}}, "density_g_per_cm3": {"mean": 2.032, "standard_error": 0.038, "cells": 6}, "youngs_modulus_gpa": {"mean": 43.535, "standard_error": 2.611, "cells": 6}, "refractive_index": {"mean": 1.463, "standard_error": 0.007, "cells": 4}, "static_dielectric_constant": {"mean": 3.624, "standard_error": 0.055, "cells": 4}, "tauc_gap_ev": {"mean": 8.272, "standard_error": 0.071, "cells": 4}, "mean_coordination": {"mean": 3.559, "standard_error": 0.006, "cells": 6}, "mean_bond_length_angstrom": {"mean": 1.527, "standard_error": 0.001, "cells": 6}, "formation_energy_ev_per_atom": {"mean": -2.793, "standard_error": 0.006, "cells": 6}, "reuss_lower_bound_on_youngs_modulus_gpa": 31.104, "neighbours": {"B": {"O": {"number": 2.979, "median_distance_angstrom": 1.368}}, "O": {"B": {"number": 0.722, "median_distance_angstrom": 1.368}, "Si": {"number": 1.273, "median_distance_angstrom": 1.618}}, "Si": {"O": {"number": 4.0, "median_distance_angstrom": 1.618}}}, "spectrum": {"note": "Near and below the gap it includes the defect states that so fast a quench leaves.", "photon_energy_ev": [7.3, 7.8, 8.3, 8.8, 9.3, 9.8, 10.3, 10.8, 11.3], "epsilon_2": [0.0, 0.003, 0.025, 0.162, 0.558, 1.128, 1.456, 1.587, 1.695]}, "notes_on_the_results": {"remarks": ["HSE06's highest filled and lowest empty levels at Γ, which may be a defect's, lie 7.60, 7.40, 7.26, 7.53 eV apart in the cells. It puts the six levels on each side of the gap 1.15 eV further apart, on average, than r²SCAN does.", "Tauc's line is fitted to the cells' mean r²SCAN spectrum of independent electrons, raised by that much, where α is 30,000 to 200,000 cm⁻¹. α first reaches 10,000 cm⁻¹ at 8.40 eV and 100,000 cm⁻¹ at 9.15 eV.", "The cells' own indices are 1.477, 1.459, 1.470, 1.444, and those cells' mean density is 2.079 g/cm³."]}, "run_times": ["melt and quench on the learned potential PET-MAD-S 1.6, 4 runs (103 atoms): 3,128 to 8,775 s each on 4 vCPUs (AMD EPYC, Intel Xeon).", "r²SCAN+rVV10 relaxation in VASP, 6 runs (103 atoms): 243 to 1,478 s each on 16 vCPUs (AMD EPYC, Intel Xeon).", "r²SCAN response to a field in VASP, 4 runs (103 atoms): 1,068 to 1,811 s each on 16 vCPUs (AMD EPYC).", "r²SCAN response to a field in VASP (again, by damped steps, as the Born charges had missed their sum rule), 4 runs (103 atoms): 1,287 to 3,135 s each on 16 vCPUs (AMD EPYC, Intel Xeon).", "r²SCAN+rVV10 force constants in VASP, 4 runs (103 atoms): 447 to 505 s each on 16 vCPUs (AMD EPYC, Intel Xeon).", "r²SCAN+rVV10 elastic constants in VASP, 6 runs (103 atoms): 625 to 2,068 s each on 16 vCPUs (AMD EPYC).", "HSE06 levels in VASP, 4 runs (103 atoms): 98 to 170 s each on 16 vCPUs (AMD EPYC, Intel Xeon).", "r²SCAN optical spectrum in VASP, 4 runs (103 atoms): 401 to 750 s each on 16 vCPUs (AMD EPYC, Intel Xeon).", "melt and quench on the learned potential PET-MAD-S 1.6 (with VASP's single points, to correct its pressure), 2 runs (103 atoms): 4,504 to 7,052 s each on 4 vCPUs (AMD EPYC)."]}